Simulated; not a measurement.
{"material": "amorphous Zn₄₆Si₃₀Ga₂₄ oxide", "nominal_atomic_percent": {"Ga": 9.92, "O": 58.68, "Si": 12.4, "Zn": 19.01}, "how_its_cells_were_made": "The learned potential PET-MAD-S 1.6 cooled 6 melts of about 100 atoms (starting temperature 3300 to 4100 K) at 72 to 90 K/ps, with its pressure corrected to DFT's, to 45% of their starting temperature, and then to 300 K in a few ps. VASP, in r²SCAN+rVV10 without spin, then relaxed each glass's atoms and volume at 0 K. Springs kept the hot anions from pairing. So fast a quench leaves more disorder than a real glass has, and the composition may really crystallise or unmix.", "cells": 6, "density": {"method": "The volume that VASP's r²SCAN+rVV10 gave after the learned potential's quench.", "known_error": "It was 4% from the measured density (root mean square) in 45 oxide glasses and dense films.", "g_per_cm3": 4.25}, "thermal_conductivity": {"method": "Calculated by the harmonic theory of Allen and Feldman, in r²SCAN+rVV10 without spin, by our plane-wave PAW DFT code. That relaxed each cell's atoms again at its volume, to 0.003 eV/Å, and found its force constants by perturbation theory, at 500 eV and Γ. They were interpolated to 4×4×4 wavevectors, with the long-ranged forces of the Born charges. A mode's diffusivity sums its couplings to the others by the heat flux, and we gave that sum's delta function a Gaussian's standard deviation of 1.1 to 1.2 meV, which is four spacings of the lower half of the modes. The modes have Bose–Einstein statistics, and the structure is frozen at every temperature. Anharmonicity, the long free paths of sound waves, any electrons' heat and a film's interfaces are left out.", "known_error": "It usually reads low, and it failed its check on films. For about 55 bulk oxide glasses at room temperature, it gave a median 0.8 of the measured value, and 0.65 to 1.1 for eight in ten. About a quarter of those were measured as diffusivities, which we multiplied by our own heat capacities. For 19 oxide and nitride films the median was 0.8 too, but that range was 0.5 to 1.6, and it predicted the changes between one laboratory's films no better than assuming none. In–Zn and In–Ga–Zn oxides read 0.45 to 0.75, and no oxide of Hf or Zr could be checked. Other temperatures are nearly unchecked, and the cold values can be much lower still, as Si₃N₄'s was at 100 K.", "numerical_tests": "In tests on three to fourteen oxide cells each, other k-points, a higher cutoff or HSE06 moved the value at 300 K by under 2%. Twice the atoms moved Al₂O₃'s by 2%, and SiO₂'s by −1 ± 8%. VASP's force constants, with our own sum, agreed within 3% in two cells.", "at_300_k_w_per_m_k": 0.695, "its_standard_error_over_the_cells": 0.02, "by_cell_at_300_k_w_per_m_k": {"1": 0.773, "2": 0.628, "3": 0.741, "4": 0.672, "5": 0.683, "6": 0.67}, "thermal_diffusivity_at_300_k_mm2_per_s": 0.298, "by_temperature_w_per_m_k": {"100 K": 0.415, "150 K": 0.533, "200 K": 0.608, "250 K": 0.658, "300 K": 0.695, "400 K": 0.741, "500 K": 0.769, "600 K": 0.786}}, "minimum_thermal_conductivity": {"method": "Cahill and Pohl's formula, for comparison, with the speeds of sound from Voigt's averages of VASP's r²SCAN+rVV10 elastic constants. For those a learned potential proposed how the ions follow a strain.", "known_error": "For about 75 oxides and nitrides, the value at 300 K was a median 1.0 times the measured one, and 0.7 to 1.6 for eight in ten. Such cells' Young's moduli average about a fifth under the measured ones, so the speeds are probably a tenth low.", "longitudinal_and_transverse_speeds_km_per_s": [5.27, 2.74], "at_300_k_w_per_m_k": 0.98, "at_high_temperature_w_per_m_k": 1.1}, "thermodynamics": {"method": "Our harmonic sums over the same r²SCAN+rVV10 modes of our DFT code, at constant volume.", "known_error": "They weren't checked against measurements. They leave out anharmonicity, expansion, the glass transition and the configurational entropy.", "heat_capacity_j_per_g_k": {"100 K": 0.24, "150 K": 0.347, "200 K": 0.431, "250 K": 0.497, "300 K": 0.548, "400 K": 0.619, "500 K": 0.664, "600 K": 0.692}, "vibrational_entropy_at_300_k_j_per_k_and_mole_of_atoms": 19.3, "zero_point_energy_mev_per_atom": 78.0}, "vibrations": {"method": "Our sums over the same harmonic r²SCAN+rVV10 modes and Allen–Feldman diffusivities of our DFT code, with the cells pooled. A participation ratio is 1 where all atoms share a mode's energy equally.", "known_error": "They weren't checked against measurements. In four cells of various glasses, VASP's wavenumbers agreed within about 5 cm⁻¹ (root mean square). So small a cell describes the lowest band poorly, and overstates a localised mode's participation ratio.", "columns": ["per cent of the modes", "their mean diffusivity in mm²/s", "per cent of the conductivity at 300 K", "their mean participation ratio at Γ", "per cent of the infrared intensity at Γ, by the Born charges of every cell"], "by_wavenumber_per_cm": {"0 to 100": [10.0, 0.531, 25.0, 0.26, 0.9], "100 to 200": [19.1, 0.409, 35.3, 0.36, 3.5], "200 to 300": [14.6, 0.299, 18.4, 0.4, 7.1], "300 to 400": [11.4, 0.191, 8.3, 0.34, 7.0], "400 to 500": [10.3, 0.153, 5.1, 0.27, 11.4], "500 to 600": [10.2, 0.149, 4.2, 0.21, 13.2], "600 to 700": [6.6, 0.108, 1.6, 0.12, 8.5], "700 to 800": [4.0, 0.062, 0.4, 0.08, 5.2], "800 to 900": [3.0, 0.053, 0.2, 0.06, 8.3], "900 to 1000": [6.1, 0.137, 0.9, 0.12, 19.5], "1000 to 1100": [3.9, 0.149, 0.5, 0.08, 11.4], "1100 to 1200": [1.0, 0.116, 0.1, 0.04, 3.9]}}, "dielectric_response": {"method": "Perturbation theory in r²SCAN+rVV10 by our DFT code, on a shifted 2×2×2 mesh, with the ions' part from the harmonic modes at Γ. One soft mode can dominate that part in a cell, so these are medians over every cell.", "known_error": "These weren't themselves checked against measurements. In 356 oxide cells both constants were a median 2% above those of a method in VASP, whose static constant erred by about 25% against measured oxides. That one was 1.6 to 1.8 times too high for five of nine films with much La or Zr, and only 0.4 to 0.6 of the four highest measured constants, those of Nb₂O₅, SrTa₂O₆, LaLuO₃ and a bismuth borate.", "electronic_dielectric_constant": 3.09, "static_dielectric_constant": 8.66, "mean_born_charges_e": {"Ga": 2.82, "O": -1.82, "Si": 3.21, "Zn": 2.06}}, "run_times": ["r²SCAN+rVV10 relaxation, perturbation theory with a field and Allen–Feldman sums in our DFT code, 6 runs (99 to 102 atoms): 387 to 549 s each on 16 vCPUs (AMD EPYC)."]}